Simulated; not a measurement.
{"formula": "Sr2Cu4Sb3As", "space_group": "P-4m2", "property": "relaxed structure and formation energy", "method": {"name": "r²SCAN", "program": "dft", "known_error": "On compounds other than oxides and halides in our tests, it missed measured formation enthalpies by 0.06 eV per atom and volumes by 1.6% on average. Its competing phases and elements may have used any of our builds. Put on one zero, their energies agreed within 0.13 meV per atom in nine of ten, but about one magnetic run in fifty ended in another state."}, "notes": ["A learned potential took the relaxation's first steps, and DFT finished it. No distortion of lower symmetry was looked for, except any that an order of spins or orbitals brings, so the crystal may be unstable against one.", "The values with spin–orbit coupling rest on a further run, with no atom moved. All the others leave it out.", "The hull is built from a list of measured and predicted phases of these elements, in the same method. Most of those were relaxed by a learned potential and then loosely by DFT, which in a few left the potential's cell as it was.", "In our tests the cohesive energies of 22 transition metals missed by 0.4 eV per atom on average, and a compound carries its elements' errors in proportion.", "The states at the Fermi level are averaged over about 0.1 eV.", "A label such as Cu1 counts that element's sites, in the structure's order.", "Our list of phases has no other structure of this formula, so none was compared."], "structure": {"cell": {"a": 4.498, "c": 10.612}, "sites": [["Sr", "2g", 0, 0.5, 0.2478], ["Cu", "1a", 0, 0, 0], ["Cu", "1b", 0.5, 0.5, 0], ["Cu", "2g", 0, 0.5, 0.6239], ["Sb", "1c", 0.5, 0.5, 0.5], ["Sb", "2g", 0, 0.5, 0.8674], ["As", "1d", 0, 0, 0.5]], "relaxed_in": "r²SCAN", "before_relaxation": {"source": "a calculated one from the Alexandria database", "space_group": "P-4m2", "cell": {"a": 4.55, "c": 10.624}, "sites": [["Sr", "2g", 0, 0.5, 0.2489], ["Cu", "1a", 0, 0, 0], ["Cu", "1b", 0.5, 0.5, 0], ["Cu", "2g", 0, 0.5, 0.6235], ["Sb", "1c", 0.5, 0.5, 0.5], ["Sb", "2g", 0, 0.5, 0.8681], ["As", "1d", 0, 0, 0.5]]}}, "values": {"formation_energy_eV_per_atom": -0.519, "energy_above_hull_meV_per_atom": 16, "cohesive_energy_eV_per_atom": 3.49, "band_gap_eV": 0.0, "states_at_fermi_level_per_eV_per_atom": 0.31, "unenhanced_sommerfeld_coefficient_mJ_per_K2_per_mol_of_atoms": 0.73, "density_g_per_cm3": 6.73, "volume_Å3_per_atom": 21.47, "magnetic_order": "none", "formation_energy_with_spin_orbit_eV_per_atom": -0.518, "band_gap_with_spin_orbit_eV": 0.0, "states_at_fermi_level_with_spin_orbit_per_eV_per_atom": 0.31, "dimensions_of_bonding": 3, "is_polar": false, "nearest_neighbours_Å": {"Cu–Sb": 2.58, "Cu–As": 2.6, "Sr–Sb": 3.41}, "neighbours": {"Sr": "6 Sb (4 at 3.41 and 2 at 3.50 Å), 8 Cu at 3.46 Å and 2 As at 3.50 Å [1 more Sb at 4.04 Å]", "Cu1 and Cu2": "4 Sb at 2.65 Å, 4 Cu at 3.18 Å and 4 Sr at 3.46 Å", "Cu3": "3 Sb (1 at 2.58 and 2 at 2.60 Å), 2 As at 2.60 Å and 4 Sr at 3.46 Å", "Sb1": "4 Cu at 2.60 Å, 4 As at 3.18 Å and 4 Sr at 3.50 Å", "Sb2": "5 Cu (1 at 2.58 and 4 at 2.65 Å) and 4 Sr at 3.41 Å [1 more Sr at 4.04 Å]", "As": "4 Cu at 2.60 Å, 4 Sb at 3.18 Å and 4 Sr at 3.50 Å"}, "lowest_mixture_of_other_formulas": [{"formula": "SrCu2Sb2", "space_group": "P4/nmm", "share_of_atoms": 0.5, "formation_energy_eV_per_atom": -0.503, "structure_is_from": "the Materials Project"}, {"formula": "SrCuAs", "space_group": "P6_3/mmc", "share_of_atoms": 0.3, "formation_energy_eV_per_atom": -0.944, "structure_is_from": "the Materials Project"}, {"formula": "Cu", "share_of_atoms": 0.1}, {"formula": "Sb", "share_of_atoms": 0.1}], "energy_above_that_mixture_meV_per_atom": 16}, "notes_on_the_results": {"notes": ["Through its 4 As, Sb1 shares edges with 4 Sb, and corners with 4 Sb (Sb–As–Sb 180°). That count leaves out Sr and Cu.", "The formation energy is relative to fcc Sr (ferromagnetic in r²SCAN, unlike the real metal; the moments lower that metal by about 8 meV per Sr atom), fcc Cu, rhombohedral Sb and black As (not its usual form).", "No lower state came from starting with parallel spins."]}, "run_times": {"relaxation_and_ground_state": ["The learned potential PET-MAD, first guess at the structure, which DFT may not use (10 atoms): 18 s on 4 vCPUs (AMD EPYC).", "r²SCAN single point, 5 runs (10 atoms): from 13 s (144 k-points, light settings) to 32 s (144 k-points, spin-polarised, light settings) on 4 vCPUs (AMD EPYC), summing to 1.9 min.", "r²SCAN relaxation (10 atoms, 196 k-points, 4 steps): 14 s on 16 vCPUs (AMD EPYC).", "r²SCAN single point with band energies (10 atoms, 216 k-points, bands at 121 k-points): 18 s on 16 vCPUs (AMD EPYC).", "r²SCAN single point with density of states (10 atoms, 147 k-points, 1,176-point k-mesh for the density of states): 14 s on 16 vCPUs (AMD EPYC).", "r²SCAN+SOC single point with density of states (10 atoms, 147 k-points, 1,176-point k-mesh for the density of states): 58 s on 16 vCPUs (AMD EPYC).", "Together these used 36 vCPU-minutes."]}}